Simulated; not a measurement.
{"formula": "Ag2MgSnSe4", "space_group": "I-42m", "property": "Bader charges", "method": {"name": "r²SCAN+rVV10, with Bader's analysis of the density", "program": "our DFT code", "known_error": "In our tests on over 100 crystals, our DFT code's and VASP's mean charges of an element differed by 0.01 e in the median, and by about 0.3 e at most, in perchlorates, where our DFT code's match a calculation with all the electrons."}, "notes": ["A Bader charge is not an oxidation state: in a salt it's usually smaller, and in an alloy it also counts how the atoms share the space.", "Our own script averages the atoms' charges, and gives any maximum of the density on a bond between two like atoms of a non-metal or metalloid to those atoms.", "The values leave out spin–orbit coupling.", "The remaining notes are on the crystal's structure and ground state.", "r²SCAN+rVV10 puts Cu's and Ag's filled d levels too high, so such a compound's gap is typically 0.6 to 1.1 eV too narrow, and can close."], "caution": "The crystal's structure or ground state is in some doubt; see the notes after the results.", "values": {"mean_charges_e": {"Ag": 0.32, "Mg": 1.64, "Sn": 1.3, "Se": -0.9}, "mean_basin_volumes_Å3": {"Ag": 23.7, "Mg": 7.1, "Sn": 21.6, "Se": 34.9}}, "structure": {"cell": {"a": 5.906, "c": 12.373}, "sites": [["Ag", "4d", 0, 0.5, 0.25], ["Mg", "2a", 0, 0, 0], ["Sn", "2b", 0, 0, 0.5], ["Se", "8i", 0.2475, 0.2475, 0.3788]], "relaxed_in": "r²SCAN+rVV10", "starting_structure": "a calculated one, made by putting other elements into a structure from the Materials Project or the Crystallography Open Database and relaxing it with the learned potential PET-OMat"}, "ground_state": {"method": "r²SCAN+rVV10", "program": "our DFT code", "energy_above_hull_meV_per_atom": 32, "magnetic_order": "none"}, "notes_on_the_results": {"notes": ["The remaining notes are on the crystal's structure and ground state.", "Another structure of this formula, one from Alexandria in space group I-4, lies 13 meV per atom below the crystal."]}, "run_times": {"this_property": ["Our DFT code, r²SCAN+rVV10 single point with Bader charges (8 atoms, 200 k-points): 28 s on 4 vCPUs (AMD EPYC)."]}}